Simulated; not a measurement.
{"formula": "HfNbMn2", "space_group": "P4/mmm", "property": "magnetic ground state among collinear orders", "method": {"name": "r²SCAN", "program": "dft", "known_error": "On metals of V to Ni other than oxides and halides in our tests, it told rightly whether a magnet has a net moment or is an antiferromagnet in 82 of 96, made strong magnets' net moments 14% too large on average, and gave moments to 13 of 22 that have no magnetic order. Its competing phases and elements may have used any of our builds. Put on one zero, their energies agreed within 0.13 meV per atom in nine of ten, but about one magnetic run in fifty ended in another state."}, "notes": ["The moments are spins alone, and a site's is that within a sphere whose radius is about 0.4 of its atom's shortest bond.", "The values with spin–orbit coupling rest on a further run, with no atom moved and the spins started along c. All the others leave it out.", "Plain r²SCAN's moments in the antiferromagnetic metals that we tested were about right where the measured ones are large, but 1 to 2 μB too high where those are about 2 μB or less. Plain r²SCAN also gives moments, small or large, to many metals that have no magnetic order.", "r²SCAN's large moments on Mn made several metals' volumes over 5% too large in our tests."], "caution": "Some of these results are doubtful; see the notes after them.", "values": {"magnetic_order": "antiferromagnetic", "kind_of_order_is_decided_in_this_method": true, "net_moment_μB_per_formula_unit": 0.0, "site_moments_μB": {"Mn": [3.49, -3.49]}, "with_spin_orbit": {"sizes_of_spin_moments_μB": {"Mn": 3.48}}, "without_it_on_the_same_k_points": {"sizes_of_spin_moments_μB": {"Mn": 3.48}}, "list_of_orders": [{"order": "the ground state's order (spins opposed in none of the Mn–Mn pairs at 2.94 Å and all at 3.93 Å)", "energy_meV_per_magnetic_atom": -250}, {"order": "parallel spins on Mn with Nb opposed", "energy_meV_per_magnetic_atom": 0}, {"order": "spins opposed in all of the Mn–Mn pairs at 2.94 Å and all at 3.93 Å", "energy_meV_per_magnetic_atom": 58}, {"order": "spins opposed in all of the Mn–Mn pairs at 2.94 Å and none at 3.93 Å", "energy_meV_per_magnetic_atom": 71}]}, "structure": {"cell": {"a": 4.161, "c": 3.932}, "sites": [["Hf", "1a", 0, 0, 0], ["Nb", "1c", 0.5, 0.5, 0], ["Mn", "2e", 0, 0.5, 0.5]], "relaxed_in": "r²SCAN", "starting_structure": "a calculated one from the Alexandria database"}, "ground_state": {"method": "r²SCAN", "program": "dft", "energy_above_hull_meV_per_atom": 129}, "notes_on_the_results": {"notes": ["By their coarse meshes of k-points, the list's energies can be several meV off.", "The crystal's relaxation moved far from the starting structure.", "Spins are parallel out to 2.94 Å, and opposed in all of the Mn–Mn pairs at 3.93 Å and in none at 4.16 Å. The spins form alternating (001) layers, 3.9 Å apart.", "This is the lowest state found from 27 collinear starts. The list's distances and energies, per Mn, are from rougher runs with fewer k-points, on one structure close to the final one. With the two compared states relaxed and with the full k-points, this state lies 96 meV per Mn below parallel spins. The list leaves out further states, from +98 up."]}}